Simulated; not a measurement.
{"formula": "NiCoGeO4", "space_group": "Imma", "property": "lattice thermal conductivity", "of": {"temperature_K": 300}, "method": {"name": "the phonons' Boltzmann equation with three-phonon, four-phonon and isotope scattering but none by spins, and wave-like tunnelling between branches, on forces from r²SCAN+U", "program": "The DFT code, phono3py 4.13 and FourPhonon 1.3, with our own scripts for the force constants", "known_error": "In our test of r²SCAN near 300 K on 44 crystals that are bonded in three dimensions, it lay typically 13% above single crystals' measured values and 50% above polycrystals', and one in ten was off by a factor of 2. None of those was a metal or a magnet, or held hydrogen."}, "notes": ["The conductivity is a mean over directions, for the perfect lattice as it is at 0 K, whether or not that survives to this temperature.", "The force constants were fitted to the forces in 50 randomly displaced supercells, with Born charges found by perturbation theory with PBEsol+U, on the crystal as relaxed in that, with a U of 3.32 eV on Co and 6.2 eV on Ni.", "The strongest bonds set the cubic forces' share, which says little of a loosely held atom.", "The carriers' medians are weighted by the heat that each mode carries, and that of the free path needn't be the product of the other two. These medians follow whichever modes still carry the heat, so more scattering can raise them.", "Branches are counted from the lowest at each wavevector.", "The phonons' mesh has 630 wavevectors, and a listed mode's share of the heat is that of all its equivalent wavevectors together. The modes nearest Γ also stand for the longer waves that the mesh misses, so their shares, and those of the lowest frequencies, depend on the mesh.", "Tunnelling between branches is in the conductivity, and is left out of the shares of the heat and of the medians.", "The crystal is taken as perfectly ordered, and any mixing of its elements on one kind of site, as in a solid solution, would usually lower the conductivity, and greatly if their masses differ widely.", "An element's sites are numbered in the order in which the structure lists them.", "The heat capacity and the diffusivity too are the vibrations' alone.", "Wavevectors q are in the reciprocal axes of the conventional cell.", "The remaining notes are on the crystal's structure and ground state.", "In our tests on oxides, the gap in r²SCAN with a U missed measured ones by 0.5 eV on average, and was about as often too wide as too narrow.", "r²SCAN+U can choose the wrong magnetic order, or give one to a crystal that really has none."], "caution": "Some of these results are doubtful; see the notes after them.", "structure": {"cell": {"a": 5.845, "b": 5.883, "c": 8.277}, "sites": [["Ni", "4a", 0, 0, 0], ["Co", "4c", 0.25, 0.25, 0.25], ["Ge", "4e", 0, 0.25, 0.6263], ["O", "8h", 0, 0.0034, 0.7503], ["O", "8i", 0.2505, 0.25, 0.9978]], "relaxed_in": "r²SCAN+U (U = 2.4 eV on Ni and 2.3 eV on Co)", "starting_structure": "a calculated one from the Alexandria database"}, "values": {"conductivity_W_per_m_K": 29, "conductivity_by_axis_W_per_m_K": {"a": 28, "b": 30, "c": 28}, "isotopically_pure_conductivity_W_per_m_K": 29, "conductivity_in_100_nm_grains_W_per_m_K": 13, "conductivity_by_axis_within_one_100_nm_grain_W_per_m_K": {"a": 13, "b": 14, "c": 13}, "frequency_below_which_heat_is_carried_in_100_nm_grains_cm-1": {"50%": 121, "90%": 240}, "percent_of_heat_by_the_lowest_three_branches_in_100_nm_grains": 67, "lattice_thermal_diffusivity_mm2_per_s": 9.4, "isochoric_heat_capacity_MJ_per_m3_K": 3.07, "heat_carriers": {"median_free_path_nm": 140, "median_speed_km_per_s": 3.7, "median_lifetime_ps": 30, "percent_of_heat_capacity_that_carries_half_the_heat": 0.7}, "frequency_below_which_heat_is_carried_cm-1": {"50%": 80, "90%": 177}, "percent_of_heat_by_frequency_cm-1": {"0 to 50": 24, "50 to 75": 24, "75 to 100": 16, "100 to 125": 12, "125 to 150": 9, "150 to 175": 5, "175 to 200": 3, "200 to 225": 2, "225 to 250": 1, "over 250": 4}, "percent_of_heat_by_branch": {"1": 22, "2": 34, "3": 28, "4": 2, "5": 1, "6": 2, "7 to 42": 12}, "modes_that_carry_the_most_heat": [{"branch": 3, "at": "q = (0, 1/7, 0)", "equivalent_wavevectors": 2, "frequency_cm-1": 58, "speed_km_per_s": 7.1, "lifetime_ps": 100, "percent_of_heat": 3.4}, {"branch": 3, "at": "q = (1/9, 0, 0)", "equivalent_wavevectors": 2, "frequency_cm-1": 46, "speed_km_per_s": 7.2, "lifetime_ps": 140, "percent_of_heat": 3.3}, {"branch": 3, "at": "q = (1/9, 0, 1/5)", "equivalent_wavevectors": 4, "frequency_cm-1": 74, "speed_km_per_s": 7.1, "lifetime_ps": 54, "percent_of_heat": 2.8}, {"branch": 2, "at": "q = (1/9, 1/7, 1/5)", "equivalent_wavevectors": 8, "frequency_cm-1": 51, "speed_km_per_s": 3.9, "lifetime_ps": 93, "percent_of_heat": 2.6}, {"branch": 3, "at": "q = (0, 1/7, 1/5)", "equivalent_wavevectors": 4, "frequency_cm-1": 84, "speed_km_per_s": 7.1, "lifetime_ps": 48, "percent_of_heat": 2.6}, {"branch": 3, "at": "q = (1/9, 1/7, 1/5)", "equivalent_wavevectors": 8, "frequency_cm-1": 94, "speed_km_per_s": 6.9, "lifetime_ps": 28, "percent_of_heat": 2.4}, {"branch": 1, "at": "q = (1/9, 1/7, 0)", "equivalent_wavevectors": 4, "frequency_cm-1": 40, "speed_km_per_s": 3.8, "lifetime_ps": 160, "percent_of_heat": 2.4}, {"branch": 2, "at": "q = (0, 1/7, 0)", "equivalent_wavevectors": 2, "frequency_cm-1": 31, "speed_km_per_s": 3.9, "lifetime_ps": 240, "percent_of_heat": 2.4}], "heat_capacity_weighted_anharmonic_linewidth_percent_of_frequency": 1.2, "cubic_forces_at_classical_thermal_displacements_percent_of_harmonic": 16, "four_phonon_percent_of_heat_carrying_phonons_scattering": 3, "tunnelling_percent_of_conductivity": 2}, "ground_state": {"method": "r²SCAN+U", "program": "dft", "energy_above_hull_meV_per_atom": 19, "magnetic_order": "antiferromagnetic"}, "notes_on_the_results": {"notes": ["Those differ slightly, which adds to the error of any difference between the runs, and can by itself fail a check.", "The forces are those of the antiferromagnetic state that was calculated, at 0 K. Its spins or orbitals then have less symmetry than the crystal, so the fit averages the force constants over their domains, and misses the harmonic forces by 2.9%. Heat that the spins carry is left out, and so is their scattering of phonons. That scattering would lower the lattice's part, above all where the spins are disordered. In our test at 300 K, MnF₂, MnO and MnTe, and NiO and Fe₂O₃ with a U, came out at 0.7 to 1.4 times their measured conductivities, but Cr₂O₃ at 3.4 times.", "The conductivity would be 4% higher without four-phonon scattering, and unchanged in the relaxation-time approximation.", "Our own correction for the longest sound waves, which phono3py's mesh samples poorly, gives 15% of the conductivity.", "The grains' walls are taken to scatter every phonon. The conductivity in grains includes 0.55 W/(m K) of tunnelling, which was calculated again with the walls' scattering added to the modes' widths. The values by axis within one grain include tunnelling.", "By the fitted force constants, the lowest optical mode at Γ is 154 cm⁻¹, with 73% of its kinetic energy on Co and 19% on Ni; and the lowest mode of the waves that double the cell, at q = (1/2, 0, 1/2), is 114 cm⁻¹, moving the atoms mostly along b, with 35% of its kinetic energy on Ni, 27% on Co, 21% on O (11% on O2 and 10% on O1) and 17% on Ge. A mode can be low because its atoms are heavy, so these shares needn't show which atom is held most loosely.", "A separate calculation of its harmonic spectrum, by frozen waves, found no imaginary mode at its own wavevectors.", "The remaining notes are on the crystal's structure and ground state.", "The crystal lies 19 meV per atom above another structure of this formula, one built by analogy with a form of ZnNiGeO₄, in space group P4_122."]}, "run_times": {"this_property": ["Drawing of randomly displaced supercells: 2 s on 4 vCPUs (AMD EPYC).", "r²SCAN+U single point, 50 runs (spin-polarised): from 31 s (84 atoms, 4 k-points) to 48 min (140 atoms, 2×2×2 k-mesh) on 16 vCPUs, summing to 3.8 h.", "r²SCAN+U single point, with its SCF unconverged, 3 runs (spin-polarised): from 9.7 min (112 atoms, 4 k-points) to 30 min (140 atoms, 3 k-points) on 16 vCPUs, summing to 50 min.", "r²SCAN+U single point, 3 runs (spin-polarised): from 38 min (140 atoms, 2 k-points) to 58 min (112 atoms, 4 k-points) on 32 vCPUs (Intel Xeon), summing to 2.2 h.", "r²SCAN+U single point (84 atoms, 4 k-points, spin-polarised): 36 min on 16 vCPUs (Intel Xeon).", "PBEsol+U single point, 2 runs (28 atoms, 36 k-points, spin-polarised): 62 s to 1.9 min each on 4 vCPUs (Intel Xeon).", "PBEsol+U search for the lowest filling of the orbitals (28 atoms, 8 k-points, spin-polarised, light settings): 2.6 min on 4 vCPUs (Intel Xeon).", "PBEsol+U relaxation, 2 runs (28 atoms, spin-polarised): 25 s (150 k-points, 2 steps) and 37 s (36 k-points, 7 steps) on 16 vCPUs.", "PBEsol+U single point with band energies, 2 runs (28 atoms, 150 k-points, spin-polarised): 13 s (bands at 5 k-points) and 79 s (bands at 96 k-points) on 16 vCPUs.", "PBEsol+U DFPT permittivity and Born charges with their ground state (28 atoms, 60 k-points, 144-point k-mesh for the field's response in a reduced basis, spin-polarised): 8.3 min on 16 vCPUs (AMD EPYC).", "phono3py and FourPhonon, phonon Boltzmann transport with three-phonon scattering and randomly sampled four-phonon processes, after a fit of force constants to given forces (14 atoms, 630 three-phonon q-points): 4.7 min on 16 vCPUs (AMD EPYC).", "Together these used 159 vCPU-hours."]}}